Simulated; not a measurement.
{"formula": "PrAuSn", "space_group": "P6_3mc", "property": "relaxed structure and formation energy", "method": {"name": "r²SCAN", "program": "our DFT code", "known_error": "On compounds of trivalent lanthanides with 4f in the core in our tests, it missed measured volumes by 1.5% and five formation enthalpies by 0.1 eV per atom on average. Its competing phases and elements may have used one too. Put on one zero, their energies agreed within 0.13 meV per atom in nine of ten, but about one magnetic run in fifty ended in another state."}, "notes": ["A learned potential took the relaxation's first steps, and DFT finished it. No distortion of lower symmetry was looked for, except any that an order of spins or orbitals brings, so the crystal may be unstable against one.", "The values with spin–orbit coupling rest on a further run, with no atom moved. All the others leave it out. The coupling's change in the states at the Fermi level is from a coarse mesh of k-points, which in our tests left it up to 0.06 per eV per atom off.", "The hull is built from a list of measured and predicted phases of these elements, in the same method. Most of those were relaxed by a learned potential and then loosely by DFT, which in a few left the potential's cell as it was.", "The states at the Fermi level are averaged over about 0.1 eV.", "The formation energy is relative to double hcp Pr, fcc Au and grey Sn.", "A real form can lie above another if it is made at high pressure or temperature. DFT can also misrank two forms, as r²SCAN puts rutile above anatase, and hcp Co above bcc.", "Pr is calculated as trivalent, with its 4f electrons held in the core, so their moment and levels are left out. Its PAW file is pslibrary's, regenerated with an added f projector that was set by agreement with VASP.", "Holding 4f in the core leaves false steps in formation energy from one lanthanide to the next. The energy above the hull mostly cancels these steps. r²SCAN puts grey tin, the reference for Sn, about 0.1 eV per atom too far below white tin, the metal (against the real difference in Mehl et al., arXiv:2010.07168). So a metal's formation energy can be about 0.1 eV too high for each Sn atom, as our fit to measured intermetallics also finds, with a wide scatter. That changes its energy above the hull only where elemental Sn is a competing phase. A frozen 4f shell overstates the lanthanides' contraction. In our r²SCAN tests against measured cells, insulators' volumes were typically 2% too large with Pr or Nd and 1 to 2% too small with Dy to Tm, against 0.5% too large with Y, La or Lu.", "Its values with spin–orbit coupling are our DFT code's without it, plus the changes that VASP finds in r²SCAN, since our DFT code can't add it with our PAW files that hold 4f electrons in the core."], "values": {"formation_energy_eV_per_atom": -0.92, "energy_above_hull_meV_per_atom": 14, "band_gap_eV": 0.0, "states_at_fermi_level_per_eV_per_atom": 0.15, "unenhanced_sommerfeld_coefficient_mJ_per_K2_per_mol_of_atoms": 0.35, "density_g_per_cm3": 9.92, "volume_Å3_per_atom": 25.47, "magnetic_order_without_4f_moments": "none", "formation_energy_with_spin_orbit_eV_per_atom": -0.918, "band_gap_with_spin_orbit_eV": 0.0, "states_at_fermi_level_with_spin_orbit_per_eV_per_atom": 0.15, "dimensions_of_bonding": 3, "is_polar": true, "nearest_neighbours_Å": {"Au–Sn": 2.83, "Pr–Au": 3.11}, "neighbours": {"Pr": "6 Au (3 at 3.11 and 3 at 3.67 Å), 6 Sn (3 at 3.26 and 3 at 3.49 Å) and 2 Pr at 3.90 Å", "Au": "4 Sn (3 at 2.83 and 1 at 3.22 Å) and 6 Pr (3 at 3.11 and 3 at 3.67 Å)", "Sn": "4 Au (3 at 2.83 and 1 at 3.22 Å) and 6 Pr (3 at 3.26 and 3 at 3.49 Å)"}, "lowest_mixture_of_other_formulas": [{"formula": "Pr3Au4Sn4", "space_group": "Immm", "share_of_atoms": 0.611, "formation_energy_eV_per_atom": -0.776, "structure_is_by_analogy": true}, {"formula": "Pr2Au2Sn", "space_group": "P4/mbm", "share_of_atoms": 0.278, "formation_energy_eV_per_atom": -0.876, "structure_is_by_analogy": true}, {"formula": "PrSn", "space_group": "Cmcm", "share_of_atoms": 0.111, "formation_energy_eV_per_atom": -0.905, "structure_is_by_analogy": true}], "energy_above_that_mixture_meV_per_atom": -101}, "structure": {"cell": {"a": 4.756, "c": 7.803}, "sites": [["Pr", "2a", 0, 0, 0], ["Au", "2b", "1/3", "2/3", 0.188], ["Sn", "2b", "1/3", "2/3", 0.7751]], "relaxed_in": "r²SCAN", "before_relaxation": {"source": "a calculated one from the Materials Project", "space_group": "P6_3mc", "cell": {"a": 4.76, "c": 7.803}, "sites": [["Pr", "2a", 0, 0, 0], ["Au", "2b", "1/3", "2/3", 0.1863], ["Sn", "2b", "1/3", "2/3", 0.7748]]}}, "measured": ["The measured magnetic order is antiferromagnetic, with k = (1/2, 0, 0), at 1.6 K, by neutron diffraction and magnetometry (Baran et al., Journal of Physics Condensed Matter, 1997). The calculation holds the 4f electrons of Pr in the core, and so leaves out their moments.", "The measured Néel temperature is 2.8 K, by neutron diffraction and magnetometry (Baran et al., Journal of Physics Condensed Matter, 1997). The calculation holds the 4f electrons of Pr in the core, and so leaves out their moments.", "Another published value of the Néel temperature is 3.3 K, by ac susceptibility (quoted by Gupta and Suresh, arXiv:1408.3238, 2014). The calculation holds the 4f electrons of Pr in the core, and so leaves out their moments.", "The measured direction of the moments is along c, at 1.6 K, by neutron diffraction (Baran et al., Journal of Physics Condensed Matter, 1997). The calculation holds the 4f electrons of Pr in the core, and so leaves out their moments.", "A real order can be non-collinear, or repeat over a longer distance than any of the few arrangements that are calculated."], "notes_on_the_results": {"notes": ["The crystal lies 14 meV per atom above another structure of this formula, one built by analogy with a form of SmAuSn, in space group F-43m. That structure has a formation energy of −0.934 eV per atom and 27.3 Å³ per atom, and is listed with 3 atoms in its primitive cell. On its own mesh of k-points, that structure's gap is 0.2 eV in r²SCAN (a full calculation, which looks between those k-points, may find it up to 1 eV narrower, or closed).", "The relaxed crystal is itself among the listed phases, one from the Materials Project, and the Materials Project or the COD lists a sample in its space group.", "No lower state came from starting with parallel spins.", "It has no gap, as the valence and conduction bands overlap, by at least 0.63 eV.", "In VASP's r²SCAN it has no gap with spin–orbit coupling, as the valence and conduction bands overlap by at least 0.67 eV. Without it there is none, as they overlap by at least 0.63 eV. The two overlaps come from different k-points, so a change in them needn't all be the coupling's."]}, "run_times": {"relaxation_and_ground_state": ["The learned potential PET-OMat, first guess at the structure, which DFT may not use (6 atoms): 13 s on 4 vCPUs (AMD EPYC).", "Our DFT code, r²SCAN single point, 5 runs (6 atoms): from 9 s (320 k-points, light settings) to 17 s (847 k-points) on 4 vCPUs (AMD EPYC), summing to 65 s.", "Our DFT code, r²SCAN relaxation (6 atoms, 320 k-points, 6 steps): 20 s on 4 vCPUs (AMD EPYC).", "Our DFT code, r²SCAN single point with band energies, 3 runs (6 atoms, 320 k-points): from 10 s (bands at 6 k-points) to 26 s (bands at 138 k-points) on 4 vCPUs (AMD EPYC), summing to 47 s.", "Our DFT code, r²SCAN single point with band energies (6 atoms, 320 k-points, bands at 384 k-points): 14 s on 16 vCPUs (AMD EPYC)."]}}